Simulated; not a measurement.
{"title": "Next cycle's ligand exchange, on α-cristobalite SiO₂(101) with 4.9 single silanols per nm²: first ZrCl₄ binds at O–H and loses Cl as HCl; then H₂O replaces the grafted group's Cl with OH, releasing HCl (three times); and in this step HfCl₄ binds at the grafted group's O–H and loses Cl as HCl", "sort": "next cycle's ligand exchange", "process": "Steps of this sort occur in a precursor's half-cycle of atomic layer deposition. These molecules and this surface are one of many combinations that were calculated for comparison, and need not be a working process.", "equation": "Zr–O–H* + HfCl₄ → Zr–O–HfCl₃* + HCl", "notation": "A star marks what is bound to the surface. The atoms before a grafted atom count the surface's hydrogens that its ligands have taken, and it may be bonded to more.", "surface": "α-cristobalite SiO₂(101) with 4.9 single silanols per nm², carrying the product of O–H* + ZrCl₄ → O–ZrCl₃* + HCl, and then of O–ZrCl₃* + H₂O → O–ZrCl₂(OH)* + HCl, and then of O–ZrCl₂(OH)* + H₂O → O–ZrCl(OH)₂* + HCl, and then of O–ZrCl(OH)₂* + H₂O → O–Zr(OH)₃* + HCl. Its Zr atom is bonded to one O and one OH of the face's own", "molecules": ["ZrCl₄, zirconium tetrachloride", "H₂O, water", "HfCl₄, hafnium tetrachloride", "HCl, hydrogen chloride"], "series": [{"series": "on α-cristobalite SiO₂(101) with 4.9 single silanols per nm²: first ZrCl₄ binds at O–H and loses Cl as HCl; then H₂O replaces the grafted group's Cl with OH, releasing HCl (three times); and in this step MCl₄ binds at the grafted group's O–H and loses Cl as HCl", "what_changes": "the central atom M", "here": "Hf"}, {"series": "on α-cristobalite SiO₂(101) with 4.9 single silanols per nm²: first ZrCl₄ binds at O–H and loses Cl as HCl; then H₂O replaces the grafted group's Cl with OH, releasing HCl (three times); and in this step HfL₄ binds at the grafted group's O–H and loses L as HL", "what_changes": "the ligand L", "here": "Cl"}, {"series": "on α-cristobalite SiO₂(101) with 4.9 single silanols per nm², at a grafted M–OH: HfCl₄ binds at O–H and loses Cl as HCl", "what_changes": "the hydroxide or amide that is grafted beneath", "here": "Zr(OH)₃"}], "method": {"slab": "The slab was cut from the bulk crystal, with two sheets of tetrahedra. Its lowest layers are held at the bulk's places, and their cut bonds are capped with H. Its top was annealed with the learned potential PET-MAD-S 1.6, and r²SCAN+rVV10 then chose among several forms. The cell has r²SCAN+rVV10's own lattice constants. For this record DFT relaxed all but the 40 held atoms of the slab's 118 (ZrSi₃₂H₁₈O₆₇), in a periodic cell of 12.86 by 12.86 Å at 99° (1.63 nm²) that is 27.5 Å high.", "dft": "Plane-wave PAW DFT in our DFT code, with a cutoff of 540 eV (around which the plane waves fade out), the Γ point alone, Gaussian smearing of 0.01 eV and a dipole correction. Each gas is one molecule in a box, at the same cutoff. Structures were converged on r²SCAN+rVV10's own forces, to 0.03 eV/Å unless a doubt says otherwise, by our optimiser, in which a learned potential only chooses the next point. Each energy is then a single point with a search for lower electronic states, magnetic ones included. The values in HSE06-D3(BJ), rev-vdW-DF2, RPBE and ωB97M-V are such single points on r²SCAN+rVV10's structures, and not those methods' own minima or saddles. RPBE has no dispersion term, so can put a state that dispersion binds, as it does a large adsorbed molecule, far too high.", "search": "Paths were searched with the potential PET-MAD (PET-MAD-S 1.6, learned from r²SCAN without spin), with D3(BJ) added. From 8 choices of reacting atoms it relaxed 224 poses with the bonds half made, tried to climb from 32 of them to saddles, and drove the bonds from 20 other starts, and found 35 paths, repeats included. The choices were of these sorts: at an OH bonded to one Zr, with that group's own hydrogen; at an OH bonded to one Zr, with the proton of a neighbour, an OH bonded to one Zr. A second learned potential made 177 further searches for saddles and relaxed 200 poses of the adsorbed gas. The path that is given began as the second potential's proposal. 8 of the lowest paths were then tried in DFT. The record gives one that runs downhill from the gas if there is one, and otherwise the lowest, preferring those without side reactions. Each saddle has a negative curvature in DFT, and was followed down on both sides. A lower path, or another reaction altogether, may exist. Any barrier between the gas and the path's start wasn't searched for in DFT.", "zero_point_terms": "They are harmonic, from the vibrations of 10 atoms at and around the reacting bonds, with all the others held. Each is for r²SCAN+rVV10's own states, and needn't suit a method whose value is between others.", "warnings": "The optimiser's points go through the program's interface for dynamics, which can warn of a trajectory's energy whenever the search jumps to an unrelated structure. A real change of electronic state at a given structure shows against its single point, and is then listed as a doubt."}, "known_errors": ["This sort of step missed our check against measurements. Against 4 measured apparent activation energies, of silanes with silica's OH and of water with Al–CH₃, with zero-point terms added, r²SCAN+rVV10 was off by 0.27 eV on average (31% of their mean size), and too low in 2. On the same structures the error was 0.26 eV (30%) in HSE06-D3(BJ), 0.28 eV (33%) in rev-vdW-DF2, 0.48 eV (56%) in RPBE. Of 5 differences over 0.3 eV between those cases, r²SCAN+rVV10 had the right sign in 3, and was off by 0.45 eV (55%) on average. One reference was measured in supercritical CO₂, and one is our slope through two measured rates. No barrier of a metal precursor, or on a nitride, was checked. As a rough test of energies, one molecule's ligand exchanges in r²SCAN+rVV10 released this share of a whole cycle's measured heat, which includes the film's condensation: 72% for Al₂O₃.", "In 97 random steps of this kind, searched with one potential, a second search with twice the tries found a path more than 0.1 eV lower, or one with no barrier, in 16, where barriers averaged 0.9 eV. Three slower ones hadn't ended, and neither search can find a mechanism that wasn't among its routes.", "On our structures, mostly of non-metals, VASP's single points repeated 133 of r²SCAN+rVV10's barriers to 0.008 eV on average (1% of their mean size), and 159 reaction energies to 0.012 eV (1%). A finer k-mesh moved such values by under 0.01 eV on average (under 1%), and by 0.17 eV at most.", "Energies are electronic ones, extrapolated to no smearing, with no zero-point, thermal or entropy terms and no spin–orbit coupling. They hold for this slab and coverage, and the slab's size wasn't varied for this case."], "doubts": ["Some of these results are doubtful; see the notes after them."], "reacting_bonds": {"site_and_mechanism": "at an OH bonded to one Zr, with the proton of a neighbour, an OH bonded to one Zr", "bonds_to_form": ["H118–Cl121", "Hf119–O114"], "bonds_to_break": ["O117–H118"], "pairs_that_the_search_drew_together": ["H116–O117"], "bonds_free_to_break_or_stay": ["Hf119–Cl121", "O114–H116"]}, "outcome": "One saddle was found on the path. The path's largest rise is from the path's start to the products apart.", "values": [{"quantity": "barrier", "definition": "The energy of the saddle less that of the path's start.", "eV": {"r²SCAN+rVV10": 1.25, "rev-vdW-DF2": 1.12, "ωB97M-V": 1.37}, "zero_point_term_to_add_eV": {"r²SCAN+rVV10": -0.1}}, {"quantity": "saddle's energy from the gas", "definition": "The energy of the saddle less that of the reactants apart. It's negative where the saddle lies below the gas's level.", "eV": {"r²SCAN+rVV10": -0.86, "HSE06-D3(BJ)": -0.81, "rev-vdW-DF2": -0.63, "RPBE": 0.38, "ωB97M-V": -0.82}, "agreement": "The slab's 4 methods with dispersion agree on the sign, and span 0.23 eV, or 27% of r²SCAN+rVV10's value. RPBE, without dispersion, has the opposite sign to r²SCAN+rVV10.", "zero_point_term_to_add_eV": {"r²SCAN+rVV10": -0.02}}, {"quantity": "reverse barrier", "definition": "The energy of the saddle less that of the path's end.", "eV": {"r²SCAN+rVV10": 0.02, "HSE06-D3(BJ)": 0.04, "rev-vdW-DF2": 0.02, "RPBE": 0.06, "ωB97M-V": 0.06}, "agreement": "The slab's 4 methods with dispersion span 0.04 eV.", "zero_point_term_to_add_eV": {"r²SCAN+rVV10": -0.02}}, {"quantity": "largest rise", "definition": "Each method's own largest rise from one state to a later one, between the reactants and the products, among the states that it calculated. In r²SCAN+rVV10 it's from the path's start to the products apart.", "eV": {"r²SCAN+rVV10": 1.45, "HSE06-D3(BJ)": 1.37, "rev-vdW-DF2": 1.22, "ωB97M-V": 1.53}, "zero_point_term_to_add_eV": {"r²SCAN+rVV10": -0.13}}, {"quantity": "adsorption energy", "definition": "The energy of the path's start less that of the reactants apart. It's negative where the gas binds, before it reacts. Only places near the reacting sites were searched.", "eV": {"r²SCAN+rVV10": -2.1, "HSE06-D3(BJ)": -2.09, "rev-vdW-DF2": -1.75, "ωB97M-V": -2.19}, "zero_point_term_to_add_eV": {"r²SCAN+rVV10": 0.08}}, {"quantity": "reaction energy", "definition": "The energy of the products apart less that of the reactants apart. It's negative where the step releases energy. The surface after was relaxed from this path's end, and may not be in its lowest form.", "eV": {"r²SCAN+rVV10": -0.65, "HSE06-D3(BJ)": -0.73, "rev-vdW-DF2": -0.52, "RPBE": 0.05, "ωB97M-V": -0.66}, "agreement": "The slab's 4 methods with dispersion agree on the sign, and span 0.21 eV, or 32% of r²SCAN+rVV10's value. RPBE, without dispersion, has the opposite sign to r²SCAN+rVV10.", "zero_point_term_to_add_eV": {"r²SCAN+rVV10": -0.04}}, {"quantity": "reaction energy to the lowest product found", "definition": "The same equation's energy, to the lowest product of a separate search over sites and conformers, which a learned potential proposed and DFT relaxed. No path to that product was calculated. This case's series take this value. Its route or site, before it relaxed: at an OH on Zr, with the proton of a neighbour, an OH bonded to one Si and one Zr, with the protons on and beside the graft free to move. In it O103 is bonded to Si81 and Zr111; O104 is bonded to H108 and Si82; H108 is bonded to O104; O112 is bonded to H113 and Zr111; H113 is bonded to O112; O114 is bonded to H116, Hf119 and Zr111; H116 is bonded to O114; O117 is bonded to H118, Hf119 and Zr111; H118 is bonded to O117; Hf119 is bonded to O114, O117, Cl120, Cl123 and Cl122.", "eV": {"HSE06-D3(BJ)": -1.36, "rev-vdW-DF2": -1.12, "RPBE": -0.43, "ωB97M-V": -1.39}}, {"quantity": "reaction energy before anything leaves", "definition": "The energy of the path's end less that of the reactants apart.", "eV": {"r²SCAN+rVV10": -0.88, "HSE06-D3(BJ)": -0.84, "rev-vdW-DF2": -0.65, "RPBE": 0.33, "ωB97M-V": -0.89}, "agreement": "The slab's 4 methods with dispersion agree on the sign, and span 0.24 eV, or 27% of r²SCAN+rVV10's value. RPBE, without dispersion, has the opposite sign to r²SCAN+rVV10.", "zero_point_term_to_add_eV": {"r²SCAN+rVV10": 0.0}}, {"quantity": "desorption energy of what leaves", "definition": "The energy of the products apart less that of the path's end. It includes the surface's relaxation afterwards, and no barrier to it was searched for.", "eV": {"r²SCAN+rVV10": 0.23, "HSE06-D3(BJ)": 0.12, "rev-vdW-DF2": 0.12, "RPBE": -0.27, "ωB97M-V": 0.23}, "agreement": "The slab's 4 methods with dispersion agree on the sign, and span 0.11 eV, or 48% of r²SCAN+rVV10's value. RPBE, without dispersion, has the opposite sign to r²SCAN+rVV10.", "zero_point_term_to_add_eV": {"r²SCAN+rVV10": -0.05}}], "rate_constants": {"about": "log₁₀ of rates in s⁻¹ over one saddle at one site, by harmonic transition-state theory. Each takes its method's energies, and r²SCAN+rVV10's quantum vibrations of the atoms that the zero-point terms cover, with those under 50 cm⁻¹ raised to that. The spread is that of the methods with dispersion. It isn't the whole error, since tunnelling, other paths, anharmonic motion and the other atoms' entropy are left out. None is given where a barrier is too low for the theory, or from a molecule that the method binds by under 3kT. They haven't been checked against measurements, and aren't rates of growth or etching.", "tables": [{"of": "From the gas over the saddle. It's for a free site and an ideal gas at 1 Torr, and holds while adsorbed molecules mostly desorb again. None is given where they would mostly fill the site. The products lie above this saddle, so the whole step can be far slower.", "rates": [{"celsius": 400, "log10_per_second": {"r²SCAN+rVV10": null, "HSE06-D3(BJ)": null, "rev-vdW-DF2": 4.0, "RPBE": -3.5, "ωB97M-V": null}}]}, {"of": "From the path's start over the saddle. The molecule can desorb instead, so this doesn't rank gases by how readily they react. The products lie above this saddle, so the whole step can be far slower.", "rates": [{"celsius": 100, "log10_per_second": {"r²SCAN+rVV10": -2.7, "HSE06-D3(BJ)": -3.2, "rev-vdW-DF2": -1.0, "RPBE": -0.6, "ωB97M-V": -4.3}, "spread_in_decades": 3.3}, {"celsius": 200, "log10_per_second": {"r²SCAN+rVV10": 0.7, "HSE06-D3(BJ)": 0.2, "rev-vdW-DF2": 2.0, "RPBE": 2.3, "ωB97M-V": -0.6}, "spread_in_decades": 2.6}, {"celsius": 300, "log10_per_second": {"r²SCAN+rVV10": 2.8, "HSE06-D3(BJ)": 2.4, "rev-vdW-DF2": 3.9, "RPBE": 4.2, "ωB97M-V": 1.8}, "spread_in_decades": 2.1}, {"celsius": 400, "log10_per_second": {"r²SCAN+rVV10": 4.3, "HSE06-D3(BJ)": 4.0, "rev-vdW-DF2": 5.3, "RPBE": 5.5, "ωB97M-V": 3.4}, "spread_in_decades": 1.9}]}, {"of": "Backwards from the path's end over the saddle. The molecule can desorb instead, so this doesn't rank gases by how readily they react.", "rates": [{"celsius": 100, "log10_per_second": {"r²SCAN+rVV10": null, "HSE06-D3(BJ)": null, "rev-vdW-DF2": null, "RPBE": null, "ωB97M-V": 11.5}}, {"celsius": 200, "log10_per_second": {"r²SCAN+rVV10": null, "HSE06-D3(BJ)": null, "rev-vdW-DF2": null, "RPBE": null, "ωB97M-V": 11.7}}, {"celsius": 300, "log10_per_second": {"r²SCAN+rVV10": null, "HSE06-D3(BJ)": null, "rev-vdW-DF2": null, "RPBE": null, "ωB97M-V": 11.7}}, {"celsius": 400, "log10_per_second": {"r²SCAN+rVV10": null, "HSE06-D3(BJ)": null, "rev-vdW-DF2": null, "RPBE": null, "ωB97M-V": 11.8}}]}]}, "notes": ["In the search for the lowest product the protons around the graft could move. So its bridging O usually keeps an H, with a neighbouring group having lost one instead, and the graft can gain a further bond to the surface. The equation shows neither."], "states": {"about": "All of these are r²SCAN+rVV10's, unless a key names another method. An atom's number is its place in the cell, and a bonded neighbour is any atom within about 1.3 times the sum of the covalent radii, which at a saddle can be a mere contact. Energies count from the surface before the step, with any arriving gas far away. An imaginary wavenumber is from DFT's curvature along a direction that the optimiser's model gave, so its size is a lower limit. Stiff vibrations are the harmonic ones above 1300 cm⁻¹, of the atoms around the reacting bonds alone. A slab's gap and edges are those of the whole thin slab at its k-points, surface states and underside included, so they aren't the material's own. Where a molecule has no bound empty level, its LUMO is a state of its box. The dipole is the whole cell's, and is positive where its positive end is on top.", "in_order": [{"state": "the surface before the step", "is": "a minimum", "lengths_Å": {"O117–H118": 0.95, "H116–O117": 2.85, "O114–H116": 0.96}, "stiff_vibrations_per_cm": [3832, 3947], "bonded_neighbours_Å": {"O114": "H116 0.96, Zr111 2.04", "H116": "O114 0.96", "O117": "H118 0.95, Zr111 1.92", "H118": "O117 0.95"}, "bader_charges_e": {"O114": -1.26, "H116": 0.58, "O117": -1.25, "H118": 0.61}, "gap_eV": {"r²SCAN+rVV10": 6.43, "HSE06-D3(BJ)": 7.49}, "band_edges_from_the_vacuum_eV": {"r²SCAN+rVV10": {"highest_filled": -7.67, "lowest_empty": -1.24}, "HSE06-D3(BJ)": {"highest_filled": -8.59, "lowest_empty": -1.1}}, "dipole_e_Å": 0.39}, {"state": "the arriving gas", "is": "a molecule of HfCl₄", "lengths_Å": {"Hf119–Cl121": 2.3}, "bonded_neighbours_Å": {"Hf119": "Cl121 2.30, Cl120 2.30, Cl122 2.30, Cl123 2.30", "Cl121": "Hf119 2.30"}, "bader_charges_e": {"Hf119": 2.39, "Cl121": -0.6}, "homo_lumo_gap_eV": {"r²SCAN+rVV10": 5.88, "HSE06-D3(BJ)": 6.82}}, {"state": "the path's start", "is": "a minimum", "energy_eV": -2.1, "lengths_Å": {"H118–Cl121": 2.9, "Hf119–O114": 2.12, "O117–H118": 0.96, "H116–O117": 3.53, "Hf119–Cl121": 2.38, "O114–H116": 0.98}, "stiff_vibrations_per_cm": [3365, 3802], "bonded_neighbours_Å": {"O114": "H116 0.98, Hf119 2.12, Zr111 2.13", "H116": "O114 0.98", "O117": "H118 0.96, Zr111 2.08, Hf119 2.20", "H118": "O117 0.96", "Hf119": "O114 2.12, O117 2.20, Cl123 2.34, Cl121 2.38, Cl122 2.39, Cl120 2.66", "Cl121": "Hf119 2.38"}, "bader_charges_e": {"O114": -1.33, "H116": 0.65, "O117": -1.27, "H118": 0.62, "Hf119": 2.56, "Cl121": -0.66, "sum over the atoms from the gas": -0.1}, "gap_eV": {"r²SCAN+rVV10": 4.73, "HSE06-D3(BJ)": 5.71}, "dipole_e_Å": -0.65, "other_bonds_since_the_reactants": "Zr111–Cl120 and O117–Hf119 formed"}, {"state": "the saddle", "is": "a saddle", "energy_eV": -0.86, "lengths_Å": {"H118–Cl121": 1.33, "Hf119–O114": 2.13, "O117–H118": 1.79, "H116–O117": 3.47, "Hf119–Cl121": 2.75, "O114–H116": 0.98}, "angles_deg": {"O117–H118–Cl121": 134, "Hf119–Cl121–H118": 68, "Cl121–Hf119–O114": 86, "H116–O114–Hf119": 124}, "imaginary_wavenumber_per_cm": 136, "stiff_vibrations_per_cm": [2402, 3447], "bonded_neighbours_Å": {"O114": "H116 0.98, Zr111 2.11, Hf119 2.13", "H116": "O114 0.98", "O117": "Zr111 1.96, Hf119 2.01", "H118": "Cl121 1.33", "Hf119": "O117 2.01, O114 2.13, Cl123 2.34, Cl122 2.43, Cl120 2.45, Cl121 2.75", "Cl121": "H118 1.33, Hf119 2.75"}, "bader_charges_e": {"O114": -1.32, "H116": 0.64, "O117": -1.22, "H118": 0.41, "Hf119": 2.55, "Cl121": -0.38}, "gap_eV": {"r²SCAN+rVV10": 5.15, "HSE06-D3(BJ)": 6.13}, "dipole_e_Å": -0.64, "other_bonds_since_the_reactants": "Zr111–Cl120 and O117–Hf119 formed"}, {"state": "the path's end", "is": "a minimum", "energy_eV": -0.88, "lengths_Å": {"Hf119–O114": 2.14, "O117–H118": 2.56, "H116–O117": 3.46, "Hf119–Cl121": 2.8, "O114–H116": 0.98}, "stiff_vibrations_per_cm": [2882, 3466], "bonded_neighbours_Å": {"O114": "H116 0.98, Zr111 2.11, Hf119 2.14", "H116": "O114 0.98", "O117": "Zr111 1.94, Hf119 1.97", "H118": "Cl121 1.29", "Hf119": "O117 1.97, O114 2.14, Cl123 2.35, Cl120 2.43, Cl122 2.46, Cl121 2.80", "Cl121": "H118 1.29, Hf119 2.80"}, "bader_charges_e": {"O114": -1.32, "H116": 0.64, "O117": -1.21, "H118": 0.35, "Hf119": 2.55, "Cl121": -0.29}, "gap_eV": {"r²SCAN+rVV10": 5.19, "HSE06-D3(BJ)": 6.17}, "dipole_e_Å": -0.63, "other_bonds_since_the_reactants": "Zr111–Cl120 and O117–Hf119 formed"}, {"state": "the surface after the step", "is": "a minimum", "lengths_Å": {"Hf119–O114": 2.11, "H116–O117": 3.42, "O114–H116": 0.98}, "stiff_vibrations_per_cm": [3326], "bonded_neighbours_Å": {"O114": "H116 0.98, Hf119 2.11, Zr111 2.13", "H116": "O114 0.98", "O117": "Zr111 1.92, Hf119 1.98", "Hf119": "O117 1.98, O114 2.11, Cl120 2.32, Cl123 2.37, Cl122 2.47"}, "bader_charges_e": {"O114": -1.34, "H116": 0.65, "O117": -1.2, "Hf119": 2.53}, "gap_eV": {"r²SCAN+rVV10": 5.37, "HSE06-D3(BJ)": 6.32}, "band_edges_from_the_vacuum_eV": {"r²SCAN+rVV10": {"highest_filled": -7.92, "lowest_empty": -2.56}, "HSE06-D3(BJ)": {"highest_filled": -8.55, "lowest_empty": -2.23}}, "dipole_e_Å": -0.39, "other_bonds_since_the_reactants": "O117–Hf119 formed"}, {"state": "the leaving gas", "is": "a molecule of HCl", "lengths_Å": {"H118–Cl121": 1.28}, "stiff_vibrations_per_cm": [2973], "bonded_neighbours_Å": {"H118": "Cl121 1.28", "Cl121": "H118 1.28"}, "bader_charges_e": {"H118": 0.29, "Cl121": -0.29}, "homo_lumo_gap_eV": {"r²SCAN+rVV10": 7.77, "HSE06-D3(BJ)": 8.29}}]}, "structures": {"about": "Positions in Å of the reacting groups and the atoms that hold them, with the vacuum along +z. The slab is periodic in its plane, so two bonded atoms may be printed a cell apart. The minima and saddles are r²SCAN+rVV10's.", "the path's start": "Zr111 2.69 11.35 15.29; O114 3.19 9.29 15.08; H116 3.92 8.91 14.54; O117 1.54 10.35 16.71; H118 0.61 10.12 16.58; Hf119 2.86 8.64 17.07; Cl120 4.37 10.83 17.26; Cl121 1.00 7.25 16.58; Cl122 4.66 7.10 16.75; Cl123 2.74 8.65 19.41", "the saddle": "Zr111 2.68 11.43 15.28; O114 3.42 9.46 15.14; H116 4.11 9.06 14.57; O117 1.86 10.49 16.79; H118 0.74 9.11 16.57; Hf119 3.22 9.09 17.23; Cl120 4.84 10.93 17.31; Cl121 0.87 7.80 16.61; Cl122 4.44 7.04 16.73; Cl123 2.93 8.77 19.53", "the path's end": "Zr111 2.69 11.44 15.27; O114 3.45 9.48 15.13; H116 4.13 9.08 14.56; O117 1.96 10.54 16.82; H118 0.29 8.61 16.64; Hf119 3.28 9.13 17.23; Cl120 5.00 10.86 17.31; Cl121 1.05 7.58 16.58; Cl122 4.46 7.04 16.70; Cl123 2.92 8.74 19.52"}, "notes_on_the_results": {"doubts": ["Off the path, the search met a minimum at -2.19 eV in r²SCAN+rVV10, in which bonds have already changed (Hf119–Cl121 parted). So there may be an easier way, and no value counts from it.", "This path's product lies 0.6 eV above the lowest that was found in r²SCAN+rVV10, so the rise to it is this path's alone, and the step's may be far lower."]}, "run_times": ["search for the lowest product with the learned potential PET-MAD and D3(BJ), 5 runs (117 to 123 atoms): 397 to 612 s each on 16 vCPUs (AMD EPYC, Intel Xeon).", "first guesses at the step's saddles with the learned potential PET-MAD and D3(BJ), 5 runs (117 to 123 atoms): 299 to 505 s each on 16 vCPUs (AMD EPYC).", "relaxations with a learned potential, and not DFT, 6 runs (115 to 123 atoms): 24 to 67 s each on one shared H100.", "checks of the proposed structures with the learned potential PET-MAD and D3(BJ), 6 runs (117 to 123 atoms): 29 to 325 s each on 8 vCPUs (AMD EPYC, Intel Xeon).", "r²SCAN+rVV10 relaxation in our DFT code, with the learned potential PET-MAD choosing the steps, 34 runs (112 to 123 atoms): 25 to 350 s each on 16 vCPUs (AMD EPYC, Intel Xeon).", "r²SCAN+rVV10 single point in our DFT code, with a search for lower electronic states, 37 runs (112 to 123 atoms): 40 to 163 s each on 16 vCPUs (AMD EPYC, Intel Xeon).", "r²SCAN+rVV10 relaxation of a molecule in our DFT code, with the learned potential PET-MAD choosing the steps, 4 runs (2 to 5 atoms): 12 to 28 s each on 8 vCPUs (AMD EPYC).", "r²SCAN+rVV10 single point of a molecule in our DFT code, with a search for lower electronic states, 4 runs (2 to 5 atoms): 14 to 31 s each on 8 vCPUs (AMD EPYC).", "search for the step's paths with the learned potential PET-MAD and D3(BJ) (123 atoms): 9,269 s on 16 vCPUs (AMD EPYC).", "searches for saddles and their ends with a learned potential, and not DFT, 3 runs (123 atoms): 24 to 143 s each on one shared H100.", "turning groups about their bonds, with no energies: 2 s on 4 vCPUs (AMD EPYC).", "r²SCAN+rVV10 search for saddles and their ends in our DFT code, with the learned potential PET-MAD choosing the steps (123 atoms): 2,251 s on 16 vCPUs (AMD EPYC).", "relaxations with the learned potential PET-MAD and D3(BJ), 2 runs (121 atoms): 137 to 224 s each on 16 vCPUs (AMD EPYC).", "rev-vdW-DF2 single point in our DFT code, with a search for lower electronic states, 3 runs (118 to 123 atoms): 35 to 58 s each on 16 vCPUs (AMD EPYC).", "RPBE single point in our DFT code, with a search for lower electronic states, 3 runs (118 to 123 atoms): 35 to 68 s each on 16 vCPUs (AMD EPYC, Intel Xeon).", "HSE06-D3(BJ) single point in our DFT code, with a search for lower electronic states (121 atoms): 16 s on one H100.", "ωB97M-V single point in our DFT code, with a search for lower electronic states (121 atoms): 34 s on one H100.", "rev-vdW-DF2 single point of a molecule in our DFT code, with a search for lower electronic states, 2 runs (2 to 5 atoms): 22 to 36 s each on 8 vCPUs (AMD EPYC, Intel Xeon).", "RPBE single point of a molecule in our DFT code, with a search for lower electronic states, 2 runs (2 to 5 atoms): 8 to 13 s each on 8 vCPUs (AMD EPYC, Intel Xeon).", "HSE06-D3(BJ) single point of a molecule in our DFT code, with a search for lower electronic states, 2 runs (2 to 5 atoms): 24 to 42 s each on 8 vCPUs (AMD EPYC, Intel Xeon).", "ωB97M-V single point of a molecule in our DFT code, with a search for lower electronic states, 2 runs (2 to 5 atoms): 49 to 61 s each on 8 vCPUs (AMD EPYC, Intel Xeon).", "HSE06-D3(BJ) single point in our DFT code, with a search for lower electronic states, 2 runs (118 to 123 atoms): 13 to 19 s each on one H200.", "ωB97M-V single point in our DFT code, with a search for lower electronic states, 2 runs (118 to 123 atoms): 24 to 34 s each on one H200.", "rev-vdW-DF2 single points on 4 structures in our DFT code, with a search for lower electronic states (123 atoms): 256 s on 16 vCPUs (AMD EPYC).", "RPBE single points on 4 structures in our DFT code, with a search for lower electronic states (123 atoms): 163 s on 16 vCPUs (AMD EPYC).", "HSE06-D3(BJ) single points on 4 structures in our DFT code, with a search for lower electronic states (123 atoms): 48 s on one H200.", "ωB97M-V single points on 4 structures in our DFT code, with a search for lower electronic states (123 atoms): 134 s on one H200.", "r²SCAN+rVV10 force constants by finite differences in our DFT code, 6 runs (118 to 123 atoms): 300 to 786 s each on 16 vCPUs (AMD EPYC).", "r²SCAN+rVV10 force constants by finite differences in our DFT code, 2 runs (2 to 5 atoms): 77 to 82 s each on 8 vCPUs (AMD EPYC, Intel Xeon)."]}